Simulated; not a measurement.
{"formula": "Pd14AgAl", "space_group": "Amm2", "property": "orbital make-up of the electronic states", "method": {"name": "r²SCAN, with Löwdin's projections of the states", "program": "our DFT code", "known_error": "In our tests on 61 crystals, our DFT code and VASP agreed within 0.05 eV on a centre and 1 point on a share nine times in ten, but another choice of orbitals often changes a share by 10 to 60% of itself, and typically moves a centre by 0.1 eV, or by 0.3 for an early metal's d and 0.7 for a metal's p."}, "notes": ["Our DFT code projects the states on free atoms' orbitals, made orthogonal by Löwdin's method, and our own script averages over energy, so counts and shares are approximate.", "A shell's centre is the mean energy of the middle 80% of its filled states, over all its element's atoms, and its marks are the means around their 10% and 90% points. Its count includes its share of the bonds, so a formally empty shell has one too.", "Energies are from the Fermi level, and states are counted down to −12 eV, or −17 for Al 3p. A shell may have gaps between its marks, so its centre is a mean and needn't be a level. Weight in a distant band can pull a mark far out, and the centre too.", "Densities of states are of both spins, and are converged to about 5%, except beside narrow peaks and in dips. Those at the Fermi level are averaged over about 0.1 eV, so beside a steep edge they take in its tail.", "The rest of the states lies in shells that aren't named, such as most elements' outer s, or in no orbital, as between the atoms. Most metals' empty p shells aren't projected on, so their neighbours' counts and shares take in part of that weight."], "caution": "The crystal's structure or ground state is in some doubt; see the notes after the results.", "structure": {"cell": {"a": 9.049, "b": 5.555, "c": 9.538}, "sites": [["Pd", "2a", 0, 0, 0], ["Pd", "2a", 0, 0, 0.4997], ["Pd", "4c", 0.2473, 0, 0.6669], ["Pd", "4c", 0.2556, 0, 0.1689], ["Pd", "4d", 0, 0.2489, 0.2502], ["Pd", "4e", 0.5, 0.2478, 0.5849], ["Pd", "8f", 0.2542, 0.2461, 0.4165], ["Ag", "2b", 0.5, 0, 0.8336], ["Al", "2b", 0.5, 0, 0.336]], "relaxed_in": "r²SCAN", "starting_structure": "a calculated one from the Alexandria database"}, "values": {"filled_shells": {"Pd 4d": {"electrons_per_atom": 9.3, "centre_eV": -2.52, "lower_mark_eV": -4.6, "upper_mark_eV": -0.5}, "Ag 4d": {"electrons_per_atom": 9.8, "centre_eV": -4.63, "lower_mark_eV": -5.6, "upper_mark_eV": -2.1}, "Al 3p": {"electrons_per_atom": 2.0, "centre_eV": -3.91, "lower_mark_eV": -5.6, "upper_mark_eV": -1.3}}, "states_at_the_fermi_level_per_eV_per_atom": 1.1, "mean_states_per_eV_per_atom_in_ranges_from_the_fermi_level": {"−1.5 to 0 eV": 1.65, "−0.3 to 0 eV": 1.52, "0 to 0.3 eV": 0.87, "0 to 1.5 eV": 0.4}, "shares_at_the_fermi_level_percent": {"Pd 4d": 92, "Al 3p": 1, "the rest": 6}, "states_at_the_fermi_level_per_eV_per_atom_of_its_element": {"Pd 4d": 1.16, "Ag 4d": 0.08, "Al 3p": 0.18}}, "ground_state": {"method": "r²SCAN", "program": "our DFT code", "energy_above_hull_meV_per_atom": 42, "magnetic_order": "ferromagnetic", "kind_of_order_is_decided_in_this_method": false}, "notes_on_the_results": {"notes": ["Within 1.5 eV of the Fermi level the density of states, per eV and atom and averaged over about 0.1 eV, is highest (1.92) at −0.30 eV. Within 1.5 eV of the Fermi level it is lowest (0.25) at the upper end of that range.", "The remaining notes are on the crystal's structure and ground state.", "The magnetic order is undecided, since the lowest states are too close to rank with confidence. DFT often gives a metal weak moments that the real one lacks, so this one's may not be real."]}, "run_times": {"this_property": ["Our DFT code, r²SCAN single point with density of states (16 atoms, 256 k-points, 1,568-point k-mesh for the density of states, spin-polarised): 10 min on 16 vCPUs (Intel Xeon)."]}}